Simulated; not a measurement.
{"formula": "NaFeSe2", "space_group": "C2/c", "property": "orbital make-up of the electronic states", "method": {"name": "r²SCAN, with Löwdin's projections of the states", "program": "our DFT code", "known_error": "In our tests on 61 crystals, our DFT code and VASP agreed within 0.05 eV on a centre and 1 point on a share nine times in ten, but another choice of orbitals often changes a share by 10 to 60% of itself, and typically moves a centre by 0.1 eV, or by 0.3 for an early metal's d and 0.7 for a metal's p."}, "notes": ["Our DFT code projects the states on free atoms' orbitals, made orthogonal by Löwdin's method, and our own script averages over energy, so counts and shares are approximate.", "A shell's centre is the mean energy of the middle 80% of its filled states, over all its element's atoms, and its marks are the means around their 10% and 90% points. Its count includes its share of the bonds, so a formally empty shell has one too.", "Energies are from the valence-band top, and states are counted down to −12 eV, or −17 for Se 4p. A shell may have gaps between its marks, so its centre is a mean and needn't be a level. Weight in a distant band can pull a mark far out, and the centre too.", "The shares of the highest filled and the lowest empty state are means over any states that are degenerate with them. Those within 0.3 eV can differ, since a flatter band nearby can outweigh that state.", "The rest of the states lies in shells that aren't named, such as most elements' outer s, or in no orbital, as between the atoms. Most metals' empty p shells aren't projected on, so their neighbours' counts and shares take in part of that weight.", "These states are calculated without spin–orbit coupling, which would split Se 4p.", "The remaining notes are on the crystal's structure and ground state.", "r²SCAN can choose the wrong magnetic order, or give one to a crystal that really has none."], "caution": "The crystal's structure or ground state is in some doubt; see the notes after the results.", "structure": {"cell": {"a": 7.98, "b": 10.158, "c": 5.809, "beta": 123.11}, "sites": [["Na", "4e", 0, 0.128, 0.25], ["Fe", "4e", 0, 0.506, 0.25], ["Se", "8f", 0.2026, 0.373, 0.1603]], "relaxed_in": "r²SCAN", "starting_structure": "a calculated one from the Alexandria database"}, "values": {"filled_shells": {"Fe 3d": {"electrons_per_atom": 6.3, "centre_eV": -3.62, "lower_mark_eV": -4.7, "upper_mark_eV": -1.2}, "Se 4p": {"electrons_per_atom": 4.9, "centre_eV": -2.29, "lower_mark_eV": -4.3, "upper_mark_eV": -0.5}}, "shares_within_0.3_eV_of_the_valence_band_top_percent": {"Se 4p": 81, "Fe 3d": 16, "the rest": 3}, "shares_within_0.3_eV_of_the_conduction_band_bottom_percent": {"Fe 3d": 80, "Se 4p": 15, "the rest": 5}, "shares_of_the_highest_filled_state_percent": {"Se 4p": 83, "Fe 3d": 15, "the rest": 2}, "shares_of_the_lowest_empty_state_percent": {"Fe 3d": 88, "Se 4p": 6, "the rest": 5}}, "ground_state": {"method": "r²SCAN", "program": "our DFT code", "energy_above_hull_meV_per_atom": 0, "magnetic_order": "antiferromagnetic"}, "notes_on_the_results": {"notes": ["The remaining notes are on the crystal's structure and ground state.", "Without a U, the gap in r²SCAN of a compound with moments on an open d shell can be several times too narrow."]}, "run_times": {"this_property": ["Our DFT code, r²SCAN single point with density of states (8 atoms, 5×5×5 k-mesh, 1,200-point k-mesh for the density of states, spin-polarised): 47 s on 16 vCPUs (AMD EPYC)."]}}